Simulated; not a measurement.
{"formula": "C2H7N4O5PZn", "space_group": "P2_1/c", "property": "Bader charges", "method": {"name": "r²SCAN+rVV10, with Bader's analysis of the density", "program": "our DFT code", "known_error": "In our tests on over 100 crystals, our DFT code's and VASP's mean charges of an element differed by 0.01 e in the median, and by about 0.3 e at most, in perchlorates, where our DFT code's match a calculation with all the electrons."}, "notes": ["Sites are numbered by element in the order of the structure's list, and are given only where an element's atoms differ by 0.05 e or more.", "A Bader charge is not an oxidation state: in a salt it's usually smaller, and in an alloy it also counts how the atoms share the space.", "Our own script averages the atoms' charges, and gives any maximum of the density on a bond between two like atoms of a non-metal or metalloid to those atoms.", "The remaining notes are on the crystal's structure and ground state.", "The gap in r²SCAN+rVV10 is typically 20 to 30% too narrow, by our tests."], "structure": {"cell": {"a": 13.213, "b": 5.053, "c": 10.508, "beta": 97.06}, "sites": [["Zn", "4e", -0.0008, 0.1853, 0.1429], ["C", "4e", 0.3018, 0.194, 0.868], ["C", "4e", 0.3983, 0.69, 0.4629], ["P", "4e", 0.1268, 0.7008, 0.1189], ["O", "4e", 0.0411, 0.68, 0.6946], ["O", "4e", 0.1079, 0.0968, 0.5993], ["O", "4e", 0.1154, 0.6564, 0.4876], ["O", "4e", 0.2308, 0.7379, 0.6901], ["O", "4e", 0.4649, 0.688, 0.3893], ["N", "4e", 0.2173, 0.1673, 0.369], ["N", "4e", 0.3182, 0.5084, 0.4528], ["N", "4e", 0.3689, 0.2555, 0.7891], ["N", "4e", 0.395, 0.6396, 0.0593], ["H", "4e", 0.1725, 0.1929, 0.4402], ["H", "4e", 0.2088, 0.0042, 0.3105], ["H", "4e", 0.2557, 0.5565, 0.4966], ["H", "4e", 0.337, 0.651, 0.1158], ["H", "4e", 0.3567, 0.0817, 0.2336], ["H", "4e", 0.4332, 0.1465, 0.7914], ["H", "4e", 0.4462, 0.0116, 0.5719]], "relaxed_in": "r²SCAN+rVV10", "starting_structure": "a calculated one from the Materials Project"}, "values": {"mean_charges_e": {"Zn": 1.39, "C": 1.94, "P": 3.86, "O": -1.47, "N": -1.33, "H": 0.51}, "charges_of_unlike_sites_e": {"C1": 1.85, "C2": 2.02, "O1": -1.5, "O2": -1.52, "O3": -1.52, "O4": -1.55, "O5": -1.27}, "mean_basin_volumes_Å3": {"Zn": 10.4, "C": 3.9, "P": 2.8, "O": 15.5, "N": 14.6, "H": 2.5}}, "ground_state": {"method": "r²SCAN+rVV10", "program": "our DFT code", "energy_above_hull_meV_per_atom": 14, "magnetic_order": "none"}, "run_times": {"this_property": ["Our DFT code, r²SCAN+rVV10 single point with Bader charges (80 atoms, 60 k-points): 47 s on 16 vCPUs (AMD EPYC)."]}}